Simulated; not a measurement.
{"formula": "CsPtO3", "space_group": "P6_3/mmc", "property": "band gap", "method": {"name": "HSE06, without phonons or spin–orbit coupling", "program": "dft", "known_error": "We have no test on such magnets, and in our tests on 44 magnetic insulators of 3d metals HSE06 missed the measured gap by 0.7 eV on average."}, "notes": ["Whether the gap is direct is judged in the zone of the magnetic cell, which is twice as large as the crystal's primitive cell and folds its bands.", "HSE06 with spin–orbit coupling isn't set up here for magnets.", "Spin–orbit coupling, which is left out, may change this gap.", "The remaining notes are on the crystal's structure and ground state.", "r²SCAN can choose the wrong magnetic order, or give one to a crystal that really has none."], "caution": "Some of these results are doubtful; see the notes after them.", "values": {"band_gap_eV": 1.01, "gap_type": "indirect", "least_direct_gap_eV": 1.09, "band_gap_with_spin_orbit_eV": null, "sizes_of_the_largest_moments_within_atomic_spheres_μB": {"Pt": 0.28, "O": 0.26}}, "structure": {"cell": {"a": 6.327, "c": 5.448}, "sites": [["Cs", "2c", "1/3", "2/3", 0.25], ["Pt", "2a", 0, 0, 0], ["O", "6h", 0.8678, 0.7356, 0.25]], "relaxed_in": "r²SCAN", "starting_structure": "a calculated one from the Alexandria database"}, "ground_state": {"method": "r²SCAN", "program": "dft", "energy_above_hull_meV_per_atom": 0, "band_gap_eV": 0.18, "band_gap_with_spin_orbit_eV": 0.0, "magnetic_order": "antiferromagnetic"}, "notes_on_the_results": {"notes": ["HSE06 can hold up moments and open a false gap in a compound of a 4d or 5d metal that is really a metal, as many ruthenates and molybdates are.", "The remaining notes are on the crystal's structure and ground state.", "Spin–orbit coupling takes the ground state's largest spin moment from 0.18 to 0.03 μB."]}, "run_times": {"this_property": ["HSE06 single point with band energies, 2 runs (20 atoms, 24 k-points, spin-polarised): 2.7 min (bands at 5 k-points) and 4.8 min (bands at 4 k-points) on 16 vCPUs (Intel Xeon)."]}}